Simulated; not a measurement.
{"formula": "Y2SiO5", "space_group": "C2/c", "property": "electric field gradients and quadrupole couplings", "method": {"name": "r²SCAN", "program": "dft", "known_error": "In our tests on 74 crystals, 83 quadrupole couplings of various elements lay typically 10% from the measured ones, and within 25% four times in five, though small ones can be far off."}, "notes": ["The gradients are for atoms at rest. Vzz is the tensor's principal value of largest size. A coupling is the size of eQVzz/h, for the isotope's tabulated quadrupole moment Q (Stone, IAEA, INDC(NDS)-0833, 2021). A site's number counts its element's sites in the structure's order.", "The remaining notes are on the crystal's structure and ground state.", "The gap in r²SCAN is typically 20 to 30% too narrow, by our tests."], "caution": "Some of these results are doubtful; see the notes after them.", "structure": {"cell": {"a": 14.434, "b": 6.736, "c": 10.424, "beta": 122.21}, "sites": [["Y", "8f", 0.0366, 0.2446, 0.4652], ["Y", "8f", 0.1415, 0.1237, 0.8351], ["Si", "8f", 0.1814, 0.4094, 0.3076], ["O", "8f", 0.0179, 0.0955, 0.8976], ["O", "8f", 0.0896, 0.4984, 0.1419], ["O", "8f", 0.1191, 0.2131, 0.3203], ["O", "8f", 0.2037, 0.1465, 0.6752], ["O", "8f", 0.2005, 0.4322, 0.9375]], "relaxed_in": "r²SCAN", "starting_structure": "a measured one from the Crystallography Open Database"}, "values": {"sites": {"Y1": {"Vzz_1e21_V_per_m2": 8.15, "asymmetry": 0.36}, "Y2": {"Vzz_1e21_V_per_m2": 8.46, "asymmetry": 0.62}, "Si": {"Vzz_1e21_V_per_m2": 1.32, "asymmetry": 0.97}, "O1": {"Vzz_1e21_V_per_m2": -0.94, "asymmetry": 0.99, "isotope": "17O", "quadrupole_coupling_size_MHz": 0.583, "highest_NQR_line_MHz": 0.154}, "O2": {"Vzz_1e21_V_per_m2": 3.83, "asymmetry": 0.47, "Vzz_axis": "towards a neighbouring Si", "isotope": "17O", "quadrupole_coupling_size_MHz": 2.37, "highest_NQR_line_MHz": 0.684}, "O3": {"Vzz_1e21_V_per_m2": 3.54, "asymmetry": 0.43, "Vzz_axis": "towards a neighbouring Si", "isotope": "17O", "quadrupole_coupling_size_MHz": 2.19, "highest_NQR_line_MHz": 0.637}, "O4": {"Vzz_1e21_V_per_m2": 4.67, "asymmetry": 0.47, "Vzz_axis": "towards a neighbouring Si", "isotope": "17O", "quadrupole_coupling_size_MHz": 2.89, "highest_NQR_line_MHz": 0.833}, "O5": {"Vzz_1e21_V_per_m2": 3.72, "asymmetry": 0.17, "Vzz_axis": "towards a neighbouring Si", "isotope": "17O", "quadrupole_coupling_size_MHz": 2.3, "highest_NQR_line_MHz": 0.687}}}, "ground_state": {"method": "r²SCAN", "program": "dft", "energy_above_hull_meV_per_atom": 0, "magnetic_order": "none"}, "notes_on_the_results": {"notes": ["By Löwdin's projections, O2's p orbital along the axis of Vzz holds 1.64 electrons, and the two across it 1.75 each on average; O4's p orbital along the axis of Vzz holds 1.63 electrons, and the two across it 1.76 each on average; O5's p orbital along the axis of Vzz holds 1.65 electrons, and the two across it 1.74 each on average. These counts move charge from anions to cations, so they compare only between sites with like neighbours, and to about 0.03 electron. So small an imbalance says little about the gradient.", "Where the asymmetry is near 1, Vzz's sign and axis say little."]}, "run_times": {"this_property": ["r²SCAN single point with electric field gradients (32 atoms, 108 k-points): 8 s on 16 vCPUs (AMD EPYC).", "r²SCAN single point (32 atoms, 108 k-points): 13 s on 16 vCPUs (AMD EPYC).", "Together these used 5.6 vCPU-minutes."]}}